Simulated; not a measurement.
{"formula": "Y2MgGe2", "space_group": "P4/mbm", "property": "pair of antisites", "of": {"defect": "Mg and Y on each other's sites", "charge": 0}, "method": {"name": "r²SCAN supercell, relaxed in a fixed cell", "program": "dft", "known_error": "It wasn't checked against measurement; in our tests larger cells changed it by up to 0.52 eV, and may change it by more where the two atoms aren't neighbours or leave their sites."}, "notes": ["Two nearby atoms of unlike elements, from among Ge, Mg and Y, were exchanged in a supercell of 60 atoms that repeats every 10.3 Å, and all atoms were relaxed in the fixed cell."], "values": {"energy_to_exchange_two_nearby_atoms_eV": 2.03}, "structure": {"cell": {"a": 7.264, "c": 4.242}, "sites": [["Y", "4g", 0.1781, 0.6781, 0], ["Mg", "2b", 0, 0, 0.5], ["Ge", "4h", 0.3775, 0.8775, 0.5]], "relaxed_in": "r²SCAN", "starting_structure": "a calculated one from the Materials Project"}, "ground_state": {"method": "r²SCAN", "program": "dft", "energy_above_hull_meV_per_atom": 0, "magnetic_order": "none"}, "notes_on_the_results": {"notes": ["The cheapest pair that stays exchanged is Mg–Y (3.41 Å), whose exchange takes 2.03 eV.", "The mean distance to the atoms that were nearest to each site goes from 2.88 to 2.89 Å with Y on Mg's site (4 Ge) and from 3.03 to 3.04 Å with Mg on Y's site (6 Ge, which end at 2.92 to 3.20 Å).", "A learned potential (PET-OMat) gave DFT its first guesses, and found no other low minimum by pushing the atoms around this pair, leaving aside any in which it goes back. Also relaxed: Ge–Mg (2.88 Å), 0.85 eV higher. That comparison is only on the relaxation's coarser k-points. Ge–Y (3.07 Å) doesn't count, since on relaxing one of the two atoms goes back to its own site. A further pair was relaxed only with that potential, which puts Ge–Y (2.95 Å) higher, though it can misrank them."]}, "run_times": {"this_property": ["The learned potential PET-OMat, relaxations of a supercell with an antisite pair (60 atoms, 4 defect positions): 28 s on 16 vCPUs (AMD EPYC).", "r²SCAN relaxation in a fixed cell, 4 runs (60 atoms, 3×3×3 k-mesh): from 74 s (5 steps) to 5.5 min (20 steps) on 16 vCPUs (AMD EPYC), summing to 11 min.", "r²SCAN single point, 2 runs (10 atoms): 9 s (162 k-points) and 18 s (576 k-points) on 4 vCPUs (AMD EPYC).", "r²SCAN single point (60 atoms, 96 k-points): 3.0 min on 16 vCPUs (AMD EPYC).", "Together these used 4.0 vCPU-hours.", "Its runs, timed or not, include those on the perfect crystal."]}}